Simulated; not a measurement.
{"formula": "Nd2Te3", "space_group": "Pnma", "property": "relaxed structure and ground state", "method": {"name": "revPBE+D3", "program": "our DFT code", "in_general": "The crystal is relaxed with density functional theory in our DFT code, a plane-wave PAW code, using revPBE+D3, with spin. That is revPBE, a GGA functional, with the D3(BJ) correction for dispersion forces. DFT starts from a learned potential's guess (PET-MAD or PET-OMat) where that lies near the starting structure, and from the starting structure too where the guess goes far. A few collinear magnetic orders are tried wherever a moment survives, and the relaxation keeps the starting symmetry unless such an order lowers it. All this is at 0 K, for perfectly ordered crystals, without zero-point energy, spin–orbit coupling or a Hubbard U.", "caveats": ["Holding 4f in the core can leave false steps in formation energy against La and Lu, which keep it in the valence. We haven't measured them in revPBE+D3. A frozen 4f shell overstates the lanthanides' contraction. In our r²SCAN tests against measured cells, insulators' volumes were typically 2% too large with Pr or Nd and 1 to 2% too small with Dy to Tm, against 0.5% too large with Y, La or Lu.", "Our PAW files hold the 4f electrons of Nd in the core, as those of a trivalent ion, so its 4f moments and levels are left out unless a method treats that shell by name."]}, "notes": ["Nd is calculated as trivalent, with its 4f electrons held in the core, so their moment and levels are left out. Its PAW file is pslibrary's, regenerated by Quantum ESPRESSO 7.5's atomic code with an added f projector that was set by agreement with VASP.", "Holding 4f in the core can leave false steps in formation energy against La and Lu, which keep it in the valence. We haven't measured them in revPBE+D3. A frozen 4f shell overstates the lanthanides' contraction. In our r²SCAN tests against measured cells, insulators' volumes were typically 2% too large with Pr or Nd and 1 to 2% too small with Dy to Tm, against 0.5% too large with Y, La or Lu."], "structure": {"cell": {"a": 12.194, "b": 4.347, "c": 11.756}, "sites": [["Nd", "4c", 0.019, 0.25, 0.1874], ["Nd", "4c", 0.1977, 0.25, 0.4972], ["Te", "4c", 0.1198, 0.25, 0.9409], ["Te", "4c", 0.2754, 0.25, 0.201], ["Te", "4c", 0.4579, 0.25, 0.8783]], "relaxed_in": "revPBE+D3", "starting_structure": "a measured one from the Crystallography Open Database", "before_relaxation": {"space_group": "Pnma", "cell": {"a": 12.186, "b": 4.387, "c": 11.869}, "sites": [["Nd", "4c", 0.0153, 0.25, 0.1876], ["Nd", "4c", 0.196, 0.25, 0.4993], ["Te", "4c", 0.1196, 0.25, 0.9431], ["Te", "4c", 0.274, 0.25, 0.2], ["Te", "4c", 0.4562, 0.25, 0.8764]]}}, "values": {"volume_Å3_per_atom": 31.16, "density_g_per_cm3": 7.15, "formation_energy_eV_per_atom": -1.496, "band_gap_eV": 0.0, "magnetic_order_without_4f_moments": "none"}, "measured": ["Measured at 153 K: a = 12.186 Å, b = 4.387 Å and c = 11.869 Å (Ijjaali and Ibers, Acta Crystallographica C, 2002; COD 2012921). The relaxed volume is 1.8% smaller. In the measured cell, the relaxed fractional coordinates put every atom within 0.05 Å of its measured place."], "notes_on_the_results": {"notes": ["Relaxed Nd₂Te₃: space group Pnma, 20 atoms in the primitive cell, 31.16 Å³ per atom, 7.15 g/cm³", "Neighbours: Nd1 has 7 Te at 3.13 to 3.25 Å. Nd2 has 8 Te at 3.18 to 3.61 Å. Te1 has 5 Nd (2 at 3.14, 1 at 3.15 and 2 at 3.18 Å). Te2 has 5 Nd (1 at 3.13, 3 at 3.25 and 1 at 3.61 Å). Te3 has 5 Nd (2 at 3.14, 2 at 3.21 and 1 at 3.27 Å).", "Formation energy: −1.496 eV per atom, from double hcp Nd (space group P6_3/mmc) and trigonal Te (space group P3_121).", "Magnetism: no moments. No lower state came from starting with parallel spins. Nd's 4f moment is left out, since its 4f electrons are held in the core.", "Band gap (revPBE+D3): none, as the valence and conduction bands overlap, by at least 0.04 eV. The density of states at the Fermi level, averaged over about 0.1 eV, is 0.05 per eV per atom."]}, "run_times": {"this_calculation": ["The learned potential PET-OMat, first guess at the structure, which DFT may not use (20 atoms): 19 s on 4 vCPUs (Intel Xeon).", "Our DFT code, revPBE+D3 single point, 2 runs (20 atoms): 16 s (72 k-points, light settings) and 42 s (20 k-points, spin-polarised) on 4 vCPUs (AMD EPYC).", "Our DFT code, revPBE+D3 single point, 3 runs (20 atoms): from 19 s (144 k-points) to 34 s (72 k-points, spin-polarised, light settings) on 16 vCPUs, summing to 83 s.", "Our DFT code, revPBE+D3 relaxation (20 atoms, 84 k-points, 7 steps): 55 s on 16 vCPUs (AMD EPYC).", "Our DFT code, revPBE+D3 single point with band energies, 3 runs (20 atoms, 84 k-points): from 23 s (bands at 22 k-points) to 49 s (bands at 75 k-points) on 16 vCPUs, summing to 1.8 min.", "s-dftd3, D3 dispersion energies at several volumes (20 atoms): 1 s on 4 vCPUs (Intel Xeon).", "Together these used 70 vCPU-minutes."]}}